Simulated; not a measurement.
{"formula": "C17H11NO", "space_group": "P-1", "property": "refractive index and optical absorption", "method": {"name": "r²SCAN+rVV10 by independent particles, moved to HSE06's gap, without excitons, local fields, phonons or spin–orbit coupling", "program": "dft", "known_error": "In our tests on three crystals of molecules or rare-gas atoms the refractive index was 6 to 9% too high, partly because their relaxed cells are denser than the measured ones."}, "notes": ["Local fields, which are strong in a molecule or a molecular ion, would lower the index most along its bonds, and can halve the birefringence, though they hardly changed a carbonate's.", "The onsets rest on HSE06's gap, which is too narrow in such crystals, and leave out excitons, which lower a real edge and so take back much of that error, or reverse it. In our two tests, that gap lay 0.3 and 0.4 eV above the measured edge of absorption.", "Coordinates of k are in the reciprocal axes of the conventional cell.", "The remaining notes are on the crystal's structure and ground state.", "In a crystal of molecules, the gap in r²SCAN+rVV10 was typically 35 to 45% narrower than by G₀W₀ in our tests."], "structure": {"cell": {"a": 3.819, "b": 10.686, "c": 14.723, "alpha": 74.14, "beta": 86.53, "gamma": 83.34}, "sites": [["C", "2i", 0.0243, 0.0347, 0.2071], ["C", "2i", 0.0298, 0.3965, 0.4184], ["C", "2i", 0.079, 0.3888, 0.3251], ["C", "2i", 0.0825, 0.5109, 0.752], ["C", "2i", 0.1163, 0.9366, 0.2884], ["C", "2i", 0.1145, 0.5024, 0.8452], ["C", "2i", 0.1262, 0.0156, 0.1192], ["C", "2i", 0.1768, 0.2966, 0.4917], ["C", "2i", 0.2799, 0.2796, 0.3067], ["C", "2i", 0.3068, 0.8206, 0.2823], ["C", "2i", 0.3181, 0.9002, 0.1122], ["C", "2i", 0.314, 0.3801, 0.8846], ["C", "2i", 0.3736, 0.1879, 0.4732], ["C", "2i", 0.4099, 0.8008, 0.1939], ["C", "2i", 0.3933, 0.3203, 0.8122], ["C", "2i", 0.4242, 0.1802, 0.3804], ["C", "2i", 0.4318, 0.3358, 0.9776], ["H", "2i", 0.0169, 0.5746, 0.8818], ["H", "2i", 0.0383, 0.95, 0.3575], ["H", "2i", 0.0567, 0.0925, 0.056], ["H", "2i", 0.1315, 0.5207, 0.5666], ["H", "2i", 0.1268, 0.8746, 0.7889], ["H", "2i", 0.1353, 0.303, 0.5639], ["H", "2i", 0.3251, 0.2736, 0.2344], ["H", "2i", 0.3748, 0.744, 0.3458], ["H", "2i", 0.402, 0.8879, 0.0433], ["H", "2i", 0.4199, 0.9033, 0.635], ["H", "2i", 0.4914, 0.1106, 0.5305], ["O", "2i", 0.2523, 0.4005, 0.7321], ["N", "2i", 0.4707, 0.6978, 0.9456]], "relaxed_in": "r²SCAN+rVV10", "starting_structure": "a measured one from the Crystallography Open Database"}, "values": {"refractive_index_at_long_wavelengths": 1.93, "electronic_permittivity": 3.8, "refractive_index_at_589_nm": 2.06, "refractive_index_at_589_nm_by_polarisation": {"at 26° from a": 1.54, "at 10° from c": 2.17, "at 41° from b": 2.45}, "birefringence_at_long_wavelengths": 0.683, "birefringence_at_589_nm": 0.91, "abbe_number": 7.2, "onset_of_direct_absorption_at_1_per_μm_eV": 2.93, "onset_above_band_gap_eV": 0.05, "onset_of_direct_absorption_at_10_per_μm_eV": 3.01, "direct_absorption_at_589_nm_per_μm": 0, "efficiency_of_an_ideal_solar_cell_0.5_μm_thick_by_direct_absorption_percent": 5.4}, "ground_state": {"method": "r²SCAN+rVV10", "program": "dft", "energy_above_hull_meV_per_atom": 231, "magnetic_order": "none"}, "notes_on_the_results": {"notes": ["Every transition is moved up by 0.61 eV, which makes the least direct gap 2.88 eV, as in HSE06. That is also its band gap, to within 0.02 eV.", "The transition across r²SCAN+rVV10's least direct gap, at the zone-boundary point k = (0.5, 0.5, 0.5), is forbidden or nearly so: its Kane energy 2|p|²/m is under 0.01 eV. The first transition at that point whose mean Kane energy is 1 eV or more lies 0.07 eV higher.", "Some polarisation reaches 1 per μm at 2.91 eV, and at 4.36 eV all of them do, a spread of 1.45 eV. The first polarisation lies at 28° from b and the last at 41° from a, 67° apart. In between, the strongest absorption falls back to 0.62 per μm, at 3.78 eV.", "Up to 10 eV, the mean ε₂, smoothed by 0.1 eV, has 10 peaks, of which the lowest in energy and the most prominent are 3.2 at 3.1 eV, 3.4 at 3.6 eV, 3.3 at 4.8 eV and 4.0 at 5.5 eV.", "The mean indices, the absorption, its onsets and the efficiency are from n and k averaged over the three principal polarisations, whose permittivities are the eigenvalues of the complex tensor. The electronic permittivity is the mean of those eigenvalues in the static limit, and so needn't be the mean index squared.", "Sunlight (AM1.5G) offers 2.6 mA/cm² above the band gap of 2.87 eV, of which a film 500 nm thick on a mirror, with no reflection at its front, absorbs 2.3. With only the radiative loss of a perfect absorber with that gap, a film's efficiency would be 5.4%.", "At photon energies where a polarisation has a negative ε₁ and an ε₂ under 0.05, it reflects light and hardly absorbs it, so its k counts as zero in the absorption, the onsets and the efficiency.", "The remaining notes are on the crystal's structure and ground state.", "Its volume ends 9% smaller than in the measured structure from which it began. The calculation leaves out thermal and zero-point expansion."]}, "run_times": {"this_property": ["HSE06 single point with band energies (60 atoms, 24 k-points, bands at 4 k-points): 34 s on 32 vCPUs (AMD EPYC).", "r²SCAN+rVV10 single point with independent-particle optics (60 atoms, 36 k-points, 232 bands, k·p interpolation between the k-points): 58 s on 16 vCPUs (Intel Xeon).", "r²SCAN+rVV10 single point with independent-particle optics (60 atoms, 36 k-points, 1 k-point for the optics, 77 empty bands): 26 s on 16 vCPUs (AMD EPYC).", "Together these used 41 vCPU-minutes."]}}